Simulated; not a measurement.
{"formula": "Mo2(PO4)3", "space_group": "P1", "property": "magnetic ground state among collinear orders", "method": {"name": "r²SCAN+U (U = 2.7 eV on Mo)", "program": "dft", "known_error": "On oxides and halides with a U in our tests, it told rightly whether a magnet has a net moment or is an antiferromagnet in 158 of 184, missed measured ordered moments by 0.3 μB on average, and gave an order to 10 of 11 that really have none. Its competing phases and elements may have used any of our builds. Put on one zero, their energies agreed within 0.13 meV per atom in nine of ten, but about one magnetic run in fifty ended in another state."}, "notes": ["The moments are spins alone, and a site's is that within a sphere whose radius is about 0.4 of its atom's shortest bond. That holds only a third to three quarters of a 4d or 5d ion's spin.", "A label such as Mo1 counts that element's sites, in the structure's order.", "The gap in r²SCAN+U may be too narrow, but a U on Mo or W can also open a gap in a crystal that is really a metal."], "caution": "Some of these results are doubtful; see the notes after them.", "values": {"magnetic_order": "ferromagnetic", "kind_of_order_is_decided_in_this_method": true, "net_moment_μB_per_formula_unit": 3.0, "magnetisation_T": 0.15, "site_moments_μB": {"Mo1": 0.58, "Mo2": 0.58, "Mo3": 1.12, "Mo4": 1.09, "O11": -0.03}, "list_of_orders": [{"order": "parallel spins", "energy_meV_per_magnetic_atom": 0}, {"order": "spins opposed in none of the Mo1–Mo2 pairs at 4.74 Å, all of the Mo3–Mo4 pairs at 4.76 Å, none of the Mo1–Mo4 pairs at 5.04 Å and none of the Mo2–Mo3 pairs at 5.13 Å", "energy_meV_per_magnetic_atom": 4.2}, {"order": "spins opposed in half of the Mo1–Mo2 pairs at 4.74 Å, half of the Mo3–Mo4 pairs at 4.76 Å, half of the Mo1–Mo4 pairs at 5.04 Å and none of the Mo2–Mo3 pairs at 5.13 Å", "energy_meV_per_magnetic_atom": 4.6}, {"order": "spins opposed in all of the Mo1–Mo2 pairs at 4.74 Å, none of the Mo3–Mo4 pairs at 4.76 Å, none of the Mo1–Mo4 pairs at 5.04 Å and none of the Mo2–Mo3 pairs at 5.13 Å", "energy_meV_per_magnetic_atom": 5.1}]}, "structure": {"cell": {"a": 8.642, "b": 8.667, "c": 8.885, "alpha": 60.79, "beta": 89.84, "gamma": 59.97}, "sites": [["Mo", "1a", 0, 0, 0], ["Mo", "1a", 0.2064, 0.5708, 0.6446], ["Mo", "1a", 0.4997, 0.9951, 0.5023], ["Mo", "1a", 0.7067, 0.5722, 0.1505], ["P", "1a", 0.1041, 0.5014, 0.3269], ["P", "1a", 0.3198, 0.7801, 0.8282], ["P", "1a", 0.3871, 0.7883, 0.3208], ["P", "1a", 0.6062, 0.0656, 0.8249], ["P", "1a", 0.8201, 0.0717, 0.3267], ["P", "1a", 0.885, 0.5022, 0.82], ["O", "1a", 0.0629, 0.5006, 0.809], ["O", "1a", 0.0647, 0.7152, 0.1586], ["O", "1a", 0.1035, 0.5133, 0.4934], ["O", "1a", 0.129, 0.9249, 0.8412], ["O", "1a", 0.2353, 0.9173, 0.1399], ["O", "1a", 0.2888, 0.3204, 0.3484], ["O", "1a", 0.3024, 0.6294, 0.7975], ["O", "1a", 0.3514, 0.9284, 0.6674], ["O", "1a", 0.342, 0.6522, 0.4769], ["O", "1a", 0.3897, 0.9496, 0.3456], ["O", "1a", 0.4197, 0.2834, 0.7715], ["O", "1a", 0.478, 0.6399, 1.0067], ["O", "1a", 0.5758, 0.6332, 0.3167], ["O", "1a", 0.6026, 0.0382, 0.6691], ["O", "1a", 0.6152, 0.8909, 0.9972], ["O", "1a", 0.6477, 0.0655, 0.3449], ["O", "1a", 0.7226, 0.6749, 0.6447], ["O", "1a", 0.7673, 0.0868, 0.85], ["O", "1a", 0.7983, 0.2564, 0.3231], ["O", "1a", 0.859, 0.0737, 0.1586], ["O", "1a", 0.8385, 0.5092, 0.9817], ["O", "1a", 0.9364, 0.2827, 0.8582], ["O", "1a", 0.9421, 0.4864, 0.2912], ["O", "1a", 0.9923, 0.8607, 0.4997]], "relaxed_in": "r²SCAN+U (U = 2.7 eV on Mo)", "starting_structure": "a calculated one from the Materials Project"}, "ground_state": {"method": "r²SCAN+U", "program": "dft", "energy_above_hull_meV_per_atom": 16}, "notes_on_the_results": {"notes": ["By their coarse meshes of k-points, the list's energies can be several meV off.", "Another structure of this formula, one from the Materials Project in space group P2_1/c, lies 16 meV per atom below the crystal.", "This is the lowest state found from 38 collinear starts. The list's distances and energies, per Mo, are from rougher runs with fewer k-points, on the structure relaxed from parallel spins. With the full k-points, and relaxed only where that promised a gain, the best other state of short period (spins opposed in none of the Mo1–Mo2 pairs at 4.74 Å, none of Mo3–Mo4 at 4.76 Å, none of Mo1–Mo4 at 5.04 Å and half of Mo2–Mo3 at 5.13 Å) lies 6.0 meV per Mo higher. An order that turns over less often, as with two layers up and two down, or unevenly, as with one spin in four, lies closer to parallel spins, at +4.2 meV per Mo with the full k-points, but isn't counted as the best other state. At least one more order whose period is longer than the shortest in its direction lies closer too, and isn't counted either. The list leaves out further states, from +6.0 up.", "The electrons with a U may settle in several states, and this is the lowest that a search found in this cell."]}}